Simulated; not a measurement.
{"formula": "C6H7ClIN", "space_group": "Pca2_1", "property": "relaxed structure and formation energy", "method": {"name": "r²SCAN+rVV10", "program": "dft", "known_error": "On molecular and organic crystals with hydrogen in our tests, none with a Hubbard U, it put 14 formation energies 0.1 eV per atom below their measured enthalpies, and made volumes 5% too small, on average. Its competing phases and elements may have used any of our builds. Put on one zero, their energies agreed within 0.13 meV per atom in nine of ten, but about one magnetic run in fifty ended in another state."}, "notes": ["The values with spin–orbit coupling rest on a further run, with no atom moved. All the others leave it out.", "The hull is built from a list of measured and predicted phases of these elements, in the same method. Most of those were relaxed by a learned potential and then loosely by DFT, which in a few left the potential's cell as it was.", "The formation energy leaves out zero-point energy, which matters with so much hydrogen, and in our tests those of compounds rich in N–H bonds lay 0.06 to 0.19 eV per atom below their measured enthalpies.", "The cohesive energy is relative to free atoms, and not to free molecules.", "An organic compound can lie far above the hull and still keep, since its bonds change only over high barriers.", "The groups are judged by their atoms' distances, and leave out bonds to metals.", "A label such as C1 counts that element's sites, in the structure's order.", "The formation energy is relative to graphite, H₂ molecules, N₂ molecules, solid I₂ and Cl₂ molecules.", "Our list of phases has no other structure of this formula, so none was compared.", "In a crystal of molecules, the gap in r²SCAN+rVV10 was typically 35 to 45% narrower than by G₀W₀ in our tests.", "With spin–orbit coupling a gap in r²SCAN+rVV10 is usually too narrow, so it needn't be nearer the real one than the gap without."], "structure": {"cell": {"a": 9.766, "b": 10.807, "c": 8.064}, "sites": [["C", "4a", 0.0065, 0.2266, 0], ["C", "4a", 0.0088, 0.1009, 0.0361], ["C", "4a", 0.1084, 0.2761, 0.9002], ["C", "4a", 0.1128, 0.0272, 0.9714], ["C", "4a", 0.2133, 0.2038, 0.8372], ["C", "4a", 0.2157, 0.078, 0.8732], ["H", "4a", 0.0095, 0.4288, 0.8024], ["H", "4a", 0.0706, 0.9387, 0.6134], ["H", "4a", 0.0753, 0.7154, 0.5476], ["H", "4a", 0.1116, 0.4604, 0.9693], ["H", "4a", 0.1817, 0.4364, 0.7851], ["H", "4a", 0.2028, 0.0204, 0.3245], ["H", "4a", 0.2076, 0.2442, 0.2598], ["N", "4a", 0.1022, 0.407, 0.861], ["I", "4a", 0.1176, 0.8374, 0.0288], ["Cl", "4a", 0.169, 0.5491, 0.1759]], "relaxed_in": "r²SCAN+rVV10", "before_relaxation": {"source": "a measured one from the Crystallography Open Database", "space_group": "Pca2_1", "cell": {"a": 9.835, "b": 10.755, "c": 8.28}, "sites": [["C", "4a", 0.0086, 0.228, 0], ["C", "4a", 0.0103, 0.103, 0.0366], ["C", "4a", 0.108, 0.2767, 0.9008], ["C", "4a", 0.1131, 0.0276, 0.9729], ["C", "4a", 0.2103, 0.204, 0.8384], ["C", "4a", 0.2127, 0.0779, 0.8745], ["H", "4a", 0.0218, 0.4278, 0.8135], ["H", "4a", 0.0577, 0.9317, 0.6045], ["H", "4a", 0.0605, 0.7198, 0.5427], ["H", "4a", 0.11, 0.4551, 0.9549], ["H", "4a", 0.172, 0.4298, 0.7946], ["H", "4a", 0.2175, 0.0264, 0.3319], ["H", "4a", 0.2216, 0.2395, 0.2714], ["N", "4a", 0.1024, 0.4101, 0.8623], ["I", "4a", 0.1176, 0.8376, 0.0317], ["Cl", "4a", 0.1662, 0.5449, 0.1773]]}}, "values": {"formation_energy_eV_per_atom": -0.143, "energy_above_hull_meV_per_atom": 182, "cohesive_energy_eV_per_atom": 4.53, "band_gap_eV": 3.87, "gap_is_direct": false, "least_direct_gap_eV": 3.88, "density_g_per_cm3": 1.99, "volume_Å3_per_atom": 13.3, "magnetic_order": "none", "formation_energy_with_spin_orbit_eV_per_atom": -0.141, "band_gap_with_spin_orbit_eV": 3.74, "least_direct_gap_with_spin_orbit_eV": 3.76, "covalent_groups_of_non_metals_per_formula_unit": {"C6H7IN": 1}, "dimensions_of_bonding": 0, "is_polar": true, "nearest_neighbours_Å": {"H–N": 1.04, "C–H": 1.08, "C–C": 1.39, "H–Cl": 2.0, "C–I": 2.1}, "neighbours": {"C1, C2, C5 and C6": "1 H at 1.08 to 1.09 Å and 2 C at 1.39 Å (C–C–C 119 to 120°)", "C3": "2 C at 1.39 Å and 1 N at 1.45 Å", "C4": "2 C at 1.39 Å (121° apart) and 1 I at 2.10 Å", "H1, H4 and H5": "1 N at 1.04 to 1.05 Å, facing 1 Cl at 2.00 to 2.09 Å (N–H···Cl 161 to 173°)", "H2, H3, H6 and H7": "1 C at 1.08 to 1.09 Å", "N": "3 H (1 at 1.04 and 2 at 1.05 Å) and 1 C at 1.45 Å", "I": "1 C at 2.10 Å", "Cl": "3 H (1 at 2.00, 1 at 2.03 and 1 at 2.09 Å)"}, "lowest_mixture_of_other_formulas": [{"formula": "NH4Cl", "space_group": "P-43m", "share_of_atoms": 0.375, "formation_energy_eV_per_atom": -0.706, "structure_is_from": "the Materials Project"}, {"formula": "C", "share_of_atoms": 0.328}, {"formula": "CH4", "space_group": "I-43m", "share_of_atoms": 0.234, "formation_energy_eV_per_atom": -0.258, "structure_is_from": "the Materials Project"}, {"formula": "I2", "share_of_atoms": 0.062}], "energy_above_that_mixture_meV_per_atom": 182}, "measured": ["Measured at 123 K: a = 9.835 Å, b = 10.755 Å and c = 8.280 Å (Raatikainen et al., Beilstein Journal of Organic Chemistry, 2010; COD 4029789). The relaxed volume is 2.8% smaller. In the measured cell, the relaxed fractional coordinates put every atom but H within 0.06 Å of its measured place, and every H within 0.17 Å. A measured place of H is often rough, above all where it was found with X-rays, which hardly see H and put it too near the atom that it is bonded to.", "Measured: volume 13.69 Å³/atom (123 K, diffraction)."], "notes_on_the_results": {"notes": ["DFT reaches this structure both by itself and after a learned potential has taken the relaxation's first steps. No distortion of lower symmetry was looked for, except any that an order of spins or orbitals brings, so the crystal may be unstable against one.", "The strongest bonds, judged by their lengths, form separate C₆H₇NI groups and single Cl atoms, and the shortest contact between those is H–Cl at 2.00 Å. Between atoms other than H it is N–Cl at 3.04 Å.", "The relaxed crystal is itself among the listed phases, and the Materials Project or the COD lists a sample in its space group.", "No moments survive from a start with parallel spins.", "The band gap is indirect, from a point near k = (0.39, 0, 0) to the zone-boundary point k = (0, 0.5, 0). The least direct gap lies at the zone-boundary point k = (0, 0.5, 0). Here k is in the reciprocal axes of the conventional cell."]}, "run_times": {"relaxation_and_ground_state": ["The learned potential PET-MAD, first guess at the structure, which DFT may not use (64 atoms): 25 s on 4 vCPUs (Intel Xeon).", "r²SCAN+rVV10 single point, 3 runs (64 atoms): from 13 s (8 k-points) to 46 s (3×3×3 k-mesh, spin-polarised) on 16 vCPUs (Intel Xeon), summing to 94 s.", "r²SCAN+rVV10 relaxation, 3 runs (64 atoms): from 34 s (8 k-points, 9 steps) to 97 s (3×3×3 k-mesh, 11 steps) on 16 vCPUs (Intel Xeon), summing to 3.0 min.", "r²SCAN+rVV10 single point with band energies, 2 runs (64 atoms, 3×3×3 k-mesh): 50 s (bands at 23 k-points) and 90 s (bands at 49 k-points) on 16 vCPUs (Intel Xeon).", "r²SCAN+rVV10+SOC single point with band energies, 2 runs (64 atoms, 8 k-points): 49 s (bands at 11 k-points) and 2.2 min (with a search for the band edges over many further k-points) on 16 vCPUs (Intel Xeon).", "Together these used 2.7 vCPU-hours."]}}